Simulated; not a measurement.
{"subject": "Segregation of C in place of Si to the coincidence interface of Si-terminated CoSi2(111) with two sheets of graphene", "series": ["Guests in place of Si at the coincidence interface of Si-terminated CoSi2(111) with two sheets of graphene, in which the guest changes", "C in place of Si at the interfaces of CoSi2 (fluorite), in which the other material or the faces that meet changes"], "method": "Plane-wave PAW r²SCAN+rVV10, at a cutoff of 510 eV, with no spin–orbit coupling, zero-point energy or entropy. The periodic cell has 192 sites and one guest for every 1.10 nm² of the interface, 11.3 Å from its images. Its size is fixed, and its second interface, whose atoms are held, is 13.9 Å away across the CoSi2. The learned potential PET-MAD proposed forms at the interface from 48 starts. r²SCAN+rVV10 relaxed 10 of those forms, mostly the likeliest to be lowest. The perfect crystal, in a cell of 96 sites, was searched likewise. Throughout, the perfect crystal included, the guest replaces one Si atom. It may prefer another sort of site, which isn't compared here. A guest beside a vacancy wasn't tried, and a large one may lie lower there. Nor was it tried on the sites of the C or inside that, where it may lie lower. Relaxations ran to 0.015 eV/Å, looser than the program's default, on 4 k-points with a Gaussian smearing of 0.25 eV. Each energy is a single point on 27 k-points, at a smearing of 0.15 eV, with a search for lower electronic states, extrapolated to no smearing. In those the program solves a few k-points and interpolates to the rest, which isn't its default, and the search's trials take a coarser mesh. The other cells' meshes are about as dense. The other methods are such single points on r²SCAN+rVV10's lowest structures, scaled to their own volume of CoSi2: rev-vdW-DF2 (390 eV, lengths × 1.0081) and RPBE+D4 (390 eV, lengths × 0.994). Neighbours are an element's atoms up to 1.25 times as far as its nearest. A segregation energy is a form's energy less that of the guest's lowest form in the perfect crystal, so a negative one means that the interface binds it. Whether the guest would dissolve or precipitate isn't tested.", "known_errors": "In our tests on 6 cases at interfaces, twice the area moved the lowest segregation energy by 0.04 eV on average (8% of the mean size, and at most 0.11 eV), and the change in the work of separation by 0.07 eV on average (8% of the mean size, and at most 0.18 eV). Harder searches on other potentials found a form over 0.05 eV lower, in the bulk or at the interface, in none of 20 random cases, and on the faces in 4 of 20. None of those tests had a compound wire or SiO2. ", "lab_check": "Too few measurements could be compared to pass or fail our segregation energies at interfaces. Against the only one, a loosely measured enthalpy at Al's interface with Al₂O₃, r²SCAN bound the guest too weakly, by 57% of the measured size.", "clean_interface": {"method": "r²SCAN+rVV10", "surface_cells_of_wire_and_partner": [3, 7], "angle_between_their_shortest_lattice_vectors_deg": 10.9, "wire_strain_percent": 0, "partner_principal_strains_percent": [0.1, 0.1], "wire_thickness_A": 13.9, "partner_thickness_A": 6.7, "wire_atoms_in_a_full_layer": 27, "wire_atoms_added_at_the_interface": 0, "wires_outer_layers": [{"atoms": 27, "spacing_from_the_partners_first_layer_A": 4.1}], "pairs_across_the_interface": {"Co-C": {"shortest_A": 4.15}, "Si-C": {"shortest_A": 3.4}}, "a_layer_of_the_wire": "It has 3 planes, over which its values are means. The outermost plane is 3.41 Å from the partner's first layer.", "work_of_separation_J_m2": 0.4, "work_of_parting_one_layer_within_the_wire_J_m2": 3.67, "found_by": "learned potentials' searches over translations and the number of the wire's formula units, with the lowest forms relaxed in r²SCAN+rVV10. The orientation and termination were chosen, and the interface was kept sharp."}, "in_the_perfect_crystal": [{"form": "in place of Si", "r²SCAN+rVV10": {"site_without_the_guest": {"neighbours": "4 Co at a mean 2.30 Å and 6 Si at a mean 2.65 Å", "Voronoi_volume_A3": 13.4}, "guest_off_that_site_A": 0.5, "guest_to_neighbours_A": {"Co": [1.9, 1.95, 1.96, 1.96], "Si": [2.37, 2.37, 2.39]}, "guest_Voronoi_volume_A3": 10.0, "largest_move_of_the_host_A": 0.6, "guest_Bader_charge_e": -0.94}}], "at_the_interface": [{"form": "in place of Si, 1.7 Å from the plane", "such_places_per_nm2": 2.73, "r²SCAN+rVV10": {"site_without_the_guest": {"neighbours": "3 Co at a mean 2.26 Å and 3 Si at a mean 2.59 Å", "Voronoi_volume_A3": 19.1}, "guest_off_that_site_A": 0.57, "guest_to_neighbours_A": {"Co": [1.83, 1.83, 1.9], "Si": [2.02]}, "guest_Voronoi_volume_A3": 13.9, "largest_move_of_the_host_A": 0.77, "guest_Bader_charge_e": -1.15, "segregation_energy_eV": -0.78}}, {"form": "in place of Si, 1.7 Å from the plane (the roomiest site)", "such_places_per_nm2": 2.73, "r²SCAN+rVV10": {"site_without_the_guest": {"neighbours": "3 Co at a mean 2.26 Å and 3 Si at a mean 2.59 Å", "Voronoi_volume_A3": 19.4}, "guest_off_that_site_A": 0.53, "guest_to_neighbours_A": {"Co": [1.85, 1.94, 1.94], "Si": [2.23, 2.23]}, "guest_Voronoi_volume_A3": 14.6, "largest_move_of_the_host_A": 0.45, "guest_Bader_charge_e": -1.02, "segregation_energy_eV": -0.72}}, {"form": "in place of Si, 1.7 Å from the plane", "such_places_per_nm2": 2.73, "r²SCAN+rVV10": {"site_without_the_guest": {"neighbours": "3 Co at a mean 2.27 Å and 3 Si at a mean 2.59 Å", "Voronoi_volume_A3": 19.3}, "guest_off_that_site_A": 0.56, "guest_to_neighbours_A": {"Co": [1.85, 1.94, 1.95], "Si": [2.22, 2.23]}, "guest_Voronoi_volume_A3": 14.5, "largest_move_of_the_host_A": 0.46, "guest_Bader_charge_e": -1.03, "segregation_energy_eV": -0.71}}, {"form": "in place of Si, 5.3 Å from the plane", "such_places_per_nm2": 8.2, "r²SCAN+rVV10": {"site_without_the_guest": {"neighbours": "4 Co at a mean 2.29 Å and 6 Si at a mean 2.65 Å", "Voronoi_volume_A3": 13.4}, "guest_off_that_site_A": 0.63, "guest_to_neighbours_A": {"Co": [1.86, 1.93, 1.94, 1.94], "Si": [2.38, 2.39, 2.45]}, "guest_Voronoi_volume_A3": 9.5, "largest_move_of_the_host_A": 1.05, "guest_Bader_charge_e": -0.92, "segregation_energy_eV": -0.69}}, {"form": "in place of Si, 3.3 Å from the plane (the tightest site)", "such_places_per_nm2": 8.2, "r²SCAN+rVV10": {"site_without_the_guest": {"neighbours": "4 Co at a mean 2.30 Å and 6 Si at a mean 2.62 Å", "Voronoi_volume_A3": 13.1}, "guest_off_that_site_A": 0.67, "guest_to_neighbours_A": {"Co": [1.87, 1.87, 1.9, 1.93], "Si": [2.16, 2.2]}, "guest_Voronoi_volume_A3": 9.0, "largest_move_of_the_host_A": 1.03, "guest_Bader_charge_e": -1.12, "segregation_energy_eV": -0.62}}], "lowest_form": {"segregation_energy_eV": {"r²SCAN+rVV10": -0.78, "rev-vdW-DF2": -0.56, "RPBE+D4": -0.91}, "agreement": "The methods agree on the sign. In r²SCAN+rVV10, rev-vdW-DF2 and RPBE+D4 the interface binds the guest. They span 0.35 eV, or 38% of the largest."}, "cohesion": {"method": "The cell is parted between its two materials by 13 Å of vacuum, with a dipole correction, and relaxed. The change in the work of separation is the guest's energy on the faces less that in its lowest form at the interface (Rice and Wang's measure), so a positive one strengthens it and a negative one embrittles it. This is ideal brittle parting, with no plasticity, and it matters only as far as the guest gathers there. r²SCAN+rVV10 relaxed 4 of the potential's forms on the faces. The two materials stay joined at the cell's second interface.", "lab_check": "This sort missed its lab check, of the sign of a guest's effect on adhesion. With the guest in the lowest form that counted on either face, r²SCAN (in some cases r²SCAN+rVV10) had the right sign in 12 of 13 cases where it lowers a measured adhesion, and in 6 of 11 where it raises one (3 of 11 before we found values on oxides' faces unsound, and stopped counting them). With the guest kept on the wire's face those were 9 of 13 and 9 of 11. Most of the measurements are loose, and a bare face can be far more reactive than a real one.", "with_the_guest_on_the_face_of_the_wire": {"form": "in place of Si, 0.5 Å beneath the outermost plane of the face of CoSi2, though open to the vacuum", "r²SCAN+rVV10": {"site_without_the_guest": {"neighbours": "3 Co at a mean 2.27 Å and 3 Si at a mean 2.60 Å"}, "guest_off_that_site_A": 0.56, "guest_to_neighbours_A": {"Co": [1.85, 1.94, 1.95], "Si": [2.21, 2.23]}, "largest_move_of_the_host_A": 0.45, "guest_Bader_charge_e": -1.03, "change_in_work_function_eV": -0.05, "segregation_energy_eV": -0.73}, "change_in_work_of_separation_eV_per_guest": {"r²SCAN+rVV10": 0.06, "rev-vdW-DF2": 0.03, "RPBE+D4": -0.01}, "at_this_coverage": {"r²SCAN+rVV10": {"J_m2": 0.01, "percent_of_the_clean_work": 2.2}}, "agreement": "In r²SCAN+rVV10 it raises the work of this parting, which may not be the easiest. In rev-vdW-DF2 and RPBE+D4 the value is within 0.05 eV of zero. They span 0.07 eV, or 117% of the largest."}, "with_the_guest_on_the_face_of_the_other_material": "No form there counted, so there's no value, though that parting may be the easier one."}, "structure": {"about": "The lowest form at the interface, relaxed in r²SCAN+rVV10, in Å, from the guest outwards. The interface is normal to z.", "cell": [[5.63, 9.751, 0.0], [-11.259, 0.0, 0.0], [0.0, 0.0, 20.642]], "atoms": "C 0.00 0.00 0.00; Co 1.75 0.43 -0.31; Co -1.75 0.43 -0.31; Co 0.00 -1.89 -0.20; Si 0.00 1.67 -1.13; Si 1.98 -1.62 -1.25; Si -1.99 -1.62 -1.25; Si 1.88 0.58 -2.66; Si -1.88 0.58 -2.66; Si 1.89 2.72 0.30; Si -1.90 2.72 0.29; Si 0.00 -2.59 -2.60; C 0.24 0.87 3.65; Co 0.00 1.65 -3.41; Co 0.00 3.79 -0.38; Si 3.79 -0.49 0.27; Si -3.79 -0.49 0.28; C -1.10 0.40 3.65; C 1.31 -0.06 3.65; C -1.37 -0.99 3.65; C 1.05 -1.45 3.65; Si 1.80 -3.68 0.27; Si -1.80 -3.68 0.26; C -0.29 -1.92 3.64; Si 3.71 1.65 -1.09; Si -3.71 1.65 -1.09; Si 0.00 -0.50 -4.19; Co 1.88 -1.58 -3.46; Co -1.89 -1.58 -3.46; C 0.51 2.26 3.67; C -2.17 1.33 3.67; C 2.65 0.41 3.67; Co 3.74 -2.68 -0.39; Co -3.74 -2.69 -0.39; Si 0.00 3.84 -2.67; C -2.71 -1.45 3.66; C 2.12 -2.38 3.66; C -0.56 3.19 3.68; C 1.85 2.73 3.67; Si 0.00 -4.83 -1.11; C -1.90 2.73 3.68; C -0.56 -3.31 3.66; C 2.92 1.80 3.67; C -3.51 0.87 3.67; C 3.73 -0.52 3.67; C -3.78 -0.52 3.66; Co 3.74 1.68 -3.40; Co -3.75 1.67 -3.40; Si 1.86 2.75 -4.17; Si -1.87 2.75 -4.17; Si 3.77 -2.68 -2.69; Si -3.78 -2.68 -2.69; C 3.46 -1.92 3.67; Co 3.77 3.87 -0.36; C -2.97 -2.84 3.67; C 1.85 -3.77 3.66; C -1.90 -3.77 3.67; C 0.51 -4.24 3.67; Si 3.76 -0.49 -4.18; Si -3.76 -0.49 -4.18; Co 5.63 0.58 -0.38; Co 0.00 -4.77 -3.36; C -0.29 4.58 3.68; C 2.12 4.12 3.68; Si 1.88 -3.75 -4.18; Si -1.88 -3.75 -4.18; Si -5.63 -1.60 -1.13; Si 0.00 1.68 -5.72; C -2.97 3.66 3.68; Si 3.75 3.84 -2.65; C 4.26 2.26 3.68; C -4.58 1.80 3.68; Si -3.76 -4.85 -1.12; Si 5.63 0.59 -2.66; Si -1.87 -1.57 -5.76; Si 5.63 2.72 0.25; Si 1.88 -1.57 -5.76; C 5.07 -0.06 3.68; C -5.12 -0.99 3.67; Co 0.00 -0.48 -6.48; C -4.31 -3.31 3.68; C 5.34 1.33 3.68; Si -5.63 -3.77 0.28; Co -5.63 -1.57 -3.44; C 3.46 4.58 3.68; C 4.53 3.66 3.68; C -5.39 -2.38 3.68; Co -3.75 -4.84 -3.42; Si -3.75 1.68 -5.71; Si 3.76 1.68 -5.71; C 0.00 -0.48 7.05; C 0.27 0.91 7.05; C -1.34 -0.95 7.05; C 1.08 -1.41 7.05; Co -1.87 2.76 -6.46; Co 1.88 2.76 -6.46; C -0.80 1.84 7.05; C 1.61 1.37 7.05; C -2.41 -0.02 7.05; Si 0.00 -4.81 -5.69; C -2.14 1.38 7.04; Co -3.75 -0.48 -6.47; Co 3.76 -0.48 -6.47; C 2.42 -0.95 7.05; Si -1.88 0.60 -7.25; Si 1.88 0.61 -7.25; Si 5.63 2.79 -4.14; C -4.58 -4.70 3.68; C 2.69 0.45 7.04; C -1.60 -2.34 7.05; C 0.81 -2.80 7.05; Co -1.87 -3.74 -6.47; Co 1.88 -3.74 -6.47; Si 0.00 -2.66 -7.25; C -0.53 3.23 7.04; C -0.53 -3.27 7.04; C 1.88 2.77 7.05; Si -5.63 -3.75 -4.18; C -3.75 -0.48 7.05; C 0.81 3.70 7.05; C 5.87 4.12 3.67; C -3.21 2.30 7.05; C 3.49 -1.88 7.04; C -2.94 -2.80 7.04; C 4.03 0.91 7.05; C -6.73 -2.85 3.68; Si -5.63 -1.57 -5.74; C 1.88 -3.73 7.05; Si 0.00 3.85 -7.25; C -4.02 -1.88 7.05; C -1.60 4.16 7.05; Si -3.75 -4.82 -5.73; C 3.22 3.23 7.05; C 3.22 -3.27 7.05; Co 7.49 3.86 -0.36; C 6.94 3.19 3.68; C -2.94 3.70 7.04; C -0.80 -4.66 7.05; C -4.82 0.45 7.05; C 4.29 2.30 7.05; Si -3.75 -2.65 -7.25; Si 3.76 -2.65 -7.25; C -4.55 1.84 7.05; C 5.10 -0.02 7.04; Si 0.00 -0.48 -8.77; C -3.21 -4.20 7.05; Si 7.51 3.83 -2.65; C -7.00 -4.24 3.68; Si -7.50 -4.85 -1.12; Co 5.63 2.78 -6.45; Si 3.76 3.85 -7.24; C 3.49 4.62 7.04; C -5.36 -2.34 7.05; Si 5.63 0.61 -7.24; Co -5.63 -3.74 -6.47; Si -1.87 2.77 -8.77; Si 1.88 2.77 -8.77; C 5.63 2.77 7.05; Si -3.75 -0.48 -8.77; Si 3.76 -0.48 -8.77; Co -7.51 -4.84 -3.42; C -4.55 -4.66 7.05; C -6.43 -1.41 7.05; Si -1.87 -3.73 -8.77; Si 1.88 -3.73 -8.77; Co -1.87 0.60 -9.53; Co 1.88 0.60 -9.53; C -5.62 -3.73 7.05; Co 0.01 -2.65 -9.53; C 5.90 4.16 7.05; C -8.34 -4.70 3.68; Co 0.00 3.85 -9.53; Si 0.00 1.68 -10.19; Si -1.87 -1.56 -10.19; Si 1.88 -1.56 -10.19; Co -3.75 -2.65 -9.53; Co 3.76 -2.65 -9.53; Si -7.50 -4.82 -5.74; C -6.96 -4.20 7.05; Si 5.63 2.77 -8.77; Co 3.76 3.85 -9.53; Si -3.75 1.69 -10.19; Si 3.76 1.69 -10.19; Si -5.62 -3.73 -8.77; Co 5.63 0.60 -9.53; C 7.24 4.62 7.05; Si 7.51 3.85 -7.24; Si 0.00 -4.82 -10.19; Si -5.63 -1.57 -10.19; Si -3.75 -4.81 -10.19; Co 7.51 3.85 -9.53; Si -7.50 -4.81 -10.19"}, "run_times": ["r²SCAN+rVV10 stresses of the perfect crystal, for its lattice, in the DFT code (3 atoms): 8 s on 16 vCPUs (AMD EPYC).", "relaxations with the learned potential PET-MAD, which propose the guest's sites, 3 runs (96 to 192 atoms): 152 to 726 s each on 16 vCPUs (AMD EPYC, Intel Xeon).", "r²SCAN+rVV10 relaxation, 32 runs (96 to 192 atoms): 94 to 4,046 s each on 8 vCPUs (AMD EPYC, AMD EPYC 9755, Intel Xeon).", "r²SCAN+rVV10 single point, with a search for lower electronic states, in the DFT code, 2 runs (96 atoms): 682 to 978 s each on 8 vCPUs (Intel Xeon).", "rev-vdW-DF2 stresses of the perfect crystal, for its lattice, in the DFT code (3 atoms): 11 s on 16 vCPUs (AMD EPYC).", "rev-vdW-DF2 single point, with a search for lower electronic states, in the DFT code, 2 runs (96 atoms): 304 to 343 s each on 8 vCPUs (AMD EPYC).", "RPBE+D4 stresses of the perfect crystal, for its lattice, in the DFT code (3 atoms): 8 s on 16 vCPUs (AMD EPYC).", "RPBE+D4 single point, with a search for lower electronic states, in the DFT code, 2 runs (96 atoms): 206 to 315 s each on 8 vCPUs (AMD EPYC, Intel Xeon).", "r²SCAN+rVV10 single point, with a search for lower electronic states, in the DFT code (192 atoms): 673 s on 16 vCPUs (AMD EPYC).", "r²SCAN+rVV10 single point, with a search for lower electronic states, in the DFT code, 8 runs (192 atoms): 37 to 82 s each on one H100.", "rev-vdW-DF2 single point, with a search for lower electronic states, in the DFT code, 3 runs (192 atoms): 29 to 38 s each on one H100.", "rev-vdW-DF2 single point, with a search for lower electronic states, in the DFT code, 2 runs (192 atoms): 21 to 27 s each on one H200.", "RPBE+D4 single point, with a search for lower electronic states, in the DFT code, 3 runs (192 atoms): 25 to 28 s each on one H100.", "RPBE+D4 single point, with a search for lower electronic states, in the DFT code, 2 runs (192 atoms): 22 to 26 s each on one H200.", "r²SCAN+rVV10 single point, with a search for lower electronic states, in the DFT code (192 atoms): 79 s on one H200."]}